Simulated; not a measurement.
{"formula": "CaNi4SbAs2", "space_group": "P4/mmm", "property": "Mössbauer parameters", "of": {"nucleus": "121Sb"}, "method": {"name": "r²SCAN", "program": "dft", "known_error": "In our tests its isomer shifts missed 16 measured ones by 0.5 mm/s on average, and its quadrupole couplings missed 83 measured ones of various elements, three of them Sb's, by 10% in the median."}, "notes": ["The parameters are for atoms at rest. Velocities are for the γ ray of 37.13 keV. The coupling is eQVzz, for the ground level's tabulated quadrupole moment Q of −543 mb (Stone, IAEA, INDC(NDS)-0833, 2021).", "The isomer shift is against InSb, from the density at the nucleus by a straight line that is fitted to the measured shifts of 16 sites. In our tests that line put InSb itself at +0.47 mm/s, and not at zero. How well it ranks similar crystals hasn't been tested.", "Spin–orbit coupling is left out, which can move the gradients at and beside Sb. In our tests it moved some heavy elements' by next to nothing, and Bi's in Bi₂Se₃ by over half."], "values": {"sites": {"Sb": {"isomer_shift_mm_per_s": 2.42, "quadrupole_coupling_mm_per_s": -2.96, "Vzz_1e21_V_per_m2": 6.76, "asymmetry": 0, "Vzz_axis": "along c"}}}, "structure": {"cell": {"a": 4.096, "c": 7.718}, "sites": [["Ca", "1a", 0, 0, 0], ["Ni", "4i", 0, 0.5, 0.3099], ["Sb", "1b", 0, 0, 0.5], ["As", "2h", 0.5, 0.5, 0.1686]], "relaxed_in": "r²SCAN", "starting_structure": "a calculated one from the Alexandria database"}, "ground_state": {"method": "r²SCAN", "program": "dft", "energy_above_hull_meV_per_atom": 85, "magnetic_order": "none"}, "notes_on_the_results": {"notes": ["By Löwdin's projections, Sb's valence shell holds 1.61 s and 3.76 p electrons, of which the p orbital along the axis of Vzz holds 1.20 electrons, and the two across it 1.28 each on average. These counts move charge from anions to cations, so they compare only between sites with like neighbours, and to about 0.03 electron. In our tests an imbalance of under 0.2 electron followed the gradient poorly. In a few test crystals an s electron was worth about −19 mm/s of shift, and a p electron +1."]}, "run_times": {"this_property": ["r²SCAN single point with electric field gradients (8 atoms, 3,072 k-points): 12 s on 16 vCPUs (AMD EPYC).", "r²SCAN single point with electric field gradients (8 atoms, 1,440 k-points): 50 s on 4 vCPUs (Intel Xeon).", "r²SCAN single point (8 atoms, 648 k-points): 35 s on 4 vCPUs (Intel Xeon).", "Together these used 8.9 vCPU-minutes."]}}